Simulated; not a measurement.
{"formula": "Ag7AsS6", "space_group": "P2_13", "property": "relaxed structure and formation energy", "method": {"name": "r²SCAN", "program": "dft", "known_error": "On compounds other than oxides and halides in our tests, it missed measured formation enthalpies by 0.06 eV per atom and volumes by 1.6% on average. Its competing phases and elements may have used one too. Put on one zero, their energies agreed within 0.13 meV per atom in nine of ten, but about one magnetic run in fifty ended in another state."}, "notes": ["A learned potential took the relaxation's first steps, and DFT finished it. No distortion of lower symmetry was looked for, except any that an order of spins or orbitals brings, so the crystal may be unstable against one.", "The hull is built from a list of measured and predicted phases of these elements, in the same method. Most of those were relaxed by a learned potential and then loosely by DFT, which in a few left the potential's cell as it was.", "In our tests the cohesive energies of 22 transition metals missed by 0.4 eV per atom on average, and a compound carries its elements' errors in proportion.", "A label such as Ag1 counts that element's sites, in the structure's order.", "The formation energy is relative to fcc Ag, black As (not its usual form) and orthorhombic S₈.", "Our list of phases has no other structure of this formula, so none was compared.", "r²SCAN puts Cu's and Ag's filled d levels too high, so such a compound's gap is typically 0.6 to 1.1 eV too narrow, and can close."], "structure": {"cell": {"a": 10.51}, "sites": [["Ag", "4a", 0.349, 0.349, 0.349], ["Ag", "12b", 0.0126, 0.2792, 0.0097], ["Ag", "12b", 0.0742, 0.8998, 0.7353], ["As", "4a", 0.7482, 0.7482, 0.7482], ["S", "4a", 0.217, 0.217, 0.217], ["S", "4a", 0.4819, 0.4819, 0.4819], ["S", "4a", 0.8691, 0.8691, 0.8691], ["S", "12b", 0.1294, 0.1219, 0.8631]], "relaxed_in": "r²SCAN", "before_relaxation": {"source": "a measured one from the Crystallography Open Database", "space_group": "P2_13", "cell": {"a": 10.475}, "sites": [["Ag", "4a", 0.354, 0.354, 0.354], ["Ag", "12b", 0.009, 0.2733, 0.0185], ["Ag", "12b", 0.0746, 0.9034, 0.7349], ["As", "4a", 0.7527, 0.7527, 0.7527], ["S", "4a", 0.2202, 0.2202, 0.2202], ["S", "4a", 0.4868, 0.4868, 0.4868], ["S", "4a", 0.8736, 0.8736, 0.8736], ["S", "12b", 0.1234, 0.1279, 0.8575]]}}, "values": {"formation_energy_eV_per_atom": -0.151, "energy_above_hull_meV_per_atom": 0, "cohesive_energy_eV_per_atom": 3.06, "band_gap_eV": 0.83, "gap_is_direct": true, "least_direct_gap_eV": 0.83, "density_g_per_cm3": 5.85, "volume_Å3_per_atom": 20.73, "magnetic_order": "none", "dimensions_of_bonding": 3, "is_polar": false, "nearest_neighbours_Å": {"As–S": 2.19, "Ag–S": 2.4}, "neighbours": {"Ag1": "2 S at 2.40 and 2.42 Å (180° apart) and 3 Ag at 2.99 Å", "Ag2": "4 S (3 at 2.52 to 2.57 and 1 at 3.13 Å) and 2 Ag at 2.96 and 3.01 Å [AgS₄, with angles of 87 to 134°]", "Ag3": "4 S at 2.52 to 2.77 Å and 3 Ag (1 at 2.96, 1 at 2.99 and 1 at 3.01 Å) [AgS₄, with angles of 91 to 135°]", "As": "4 S (3 at 2.19 and 1 at 2.20 Å) [AsS₄ tetrahedron]", "S1": "7 Ag (1 at 2.40, 3 at 2.52 and 3 at 3.13 Å)", "S2": "7 Ag (1 at 2.42, 3 at 2.53 and 3 at 2.77 Å)", "S3 and S4": "1 As at 2.19 to 2.20 Å and 3 Ag at 2.52 to 2.75 Å"}, "lowest_mixture_of_other_formulas": [{"formula": "Ag3AsS3", "space_group": "C2/c", "share_of_atoms": 0.5, "formation_energy_eV_per_atom": -0.17, "structure_is_from": "the Materials Project"}, {"formula": "Ag2S", "space_group": "Cmcm", "share_of_atoms": 0.357, "formation_energy_eV_per_atom": -0.125, "structure_is_from": "the Materials Project"}, {"formula": "AgS2", "space_group": "Pa-3", "share_of_atoms": 0.143, "formation_energy_eV_per_atom": -0.08, "structure_is_by_analogy": true}], "energy_above_that_mixture_meV_per_atom": -10}, "measured": ["Measured at an unlisted temperature: a = 10.475 Å (Pertlik, Journal of Solid State Chemistry, 1994; COD 9012202). The relaxed volume is 1.0% larger. In the measured cell, the relaxed fractional coordinates put every atom within 0.12 Å of its measured place.", "The measured enthalpy of formation is −0.149 eV per atom, by electromotive force measurements, taken here to be of the form with space group P2_13 (quoted by Kidari, thesis, 2023). A value from equilibria is for the temperatures at which they were measured, unless it has been carried over to 298 K.", "The measured standard entropy is 42.4 ± 1.4 J/(K·mol of atoms), at 298 K, by electromotive force measurements (Mashadiyeva, thesis, 2025).", "A measured enthalpy of formation is usually for about 298 K, and from the elements in their standard states. It includes zero-point motion and the heat that the compound and its elements take up from 0 K, which a calculated formation energy leaves out.", "Measured: density 5.96 g/cm³ (billingsleyite).", "Measured: formation enthalpy -201.9 kJ/mol (powder, 298 K, EMF with solid electrolyte).", "Measured: formation enthalpy -201 kJ/mol (by electromotive force measurements).", "Measured: volume 20.52 Å³/atom (diffraction)."], "notes_on_the_results": {"notes": ["Through its 2 S, Ag1 shares corners with 12 Ag (Ag–S–Ag 75 to 133°). Through its 4 S, Ag2 shares edges with 3 Ag, and corners with 10 Ag (Ag–S–Ag 69 to 140°) and 2 As. Through its 4 S, Ag3 shares an edge with 1 Ag, and corners with 14 Ag (Ag–S–Ag 69 to 140°) and 2 As. Through its 4 S, As shares corners with 12 Ag.", "The relaxed crystal is itself among the listed phases, one from the Materials Project, and the Materials Project or the COD lists a sample in its space group.", "No moments survive from a start with parallel spins.", "The band gap is direct, at Γ."]}, "run_times": {"relaxation_and_ground_state": ["The learned potential PET-MAD, first guess at the structure, which DFT may not use (56 atoms): 13 s on 4 vCPUs (AMD EPYC).", "r²SCAN single point, 2 runs (56 atoms): 36 s (32 k-points) and 2.1 min (3×3×3 k-mesh, spin-polarised) on 16 vCPUs.", "r²SCAN relaxation (56 atoms, 3×3×3 k-mesh, 4 steps): 74 s on 16 vCPUs (Intel Xeon).", "r²SCAN single point with band energies, 2 runs (56 atoms, 3×3×3 k-mesh): 47 s (bands at 14 k-points) and 77 s (bands at 31 k-points) on 16 vCPUs (AMD EPYC).", "Together these used 97 vCPU-minutes."]}}